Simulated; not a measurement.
{"property": "core-level binding energies and their shifts (XPS)", "surface": "bare TiN(100)", "species": "thiophene (thiophene), adsorbed whole. 4 of its C are each bonded to 1 Ti of the surface; its S is bonded to 1 Ti of the surface.", "structure_from": "r²SCAN+rVV10 in our DFT code relaxed it, after a search with a learned potential. It's the lowest structure found in which the adsorbate stays whole, and its reactions, which may lead lower, weren't searched for. In that functional it lies at -1.29 eV from the clean slab and the free adsorbate.", "series": ["Core levels after adsorption of aromatic rings on bare TiN(100), changing the ring", "Core levels after adsorption of thiophene on the bare (100) faces of cubic nitrides and carbides, changing the compound", "Core levels after adsorption of thiophene on the metals, nitrides and oxides that meet in selective deposition, changing the surface"], "slab": "The slab was cut from the bulk crystal, with 4 atomic layers. The lowest 2 are held at the bulk's places. Here its cell has 52 Ti, 52 N, 4 C, S and 4 H in all, on 1.16 nm², which makes 0.86 of the added species per nm².", "definition": "A binding energy is the energy that takes one electron out of that atom's core shell, with the other electrons relaxed and the nuclei held, as in the main line of an X-ray photoelectron spectrum (XPS). It counts from the Fermi level. For a shift from a gas, the clean face's work function is added. A shift is this line less the other, so that a positive one is a higher binding energy. Its initial-state part is the change in the depth of the shell's Kohn–Sham level without a hole, and its final-state part is the rest, which is negative where the hole is better screened. Satellites, multiplets and vibrations are left out.", "method": "Plane-wave PAW DFT in VASP 6.6.1, in r²SCAN, RPBE and PBEsol, all on that one structure, with a cutoff of 450 eV, real-space projectors, Gaussian smearing of 0.15 eV, a Γ-centred 3×3 mesh, and the Coulomb kernel cut off across the vacuum. The PAW files are Ti_sv, N_GW, C, S_GW and H. Each energy is the difference of two self-consistent total energies, with and without the hole (ΔSCF). The hole is spherical and has no spin, and the rest of the core is frozen. The runs have no spin. The electron goes to the Fermi level. Our own classical correction, for a charge and its mirror image with the calculated dipole, takes out the repulsion of the hole's periodic images. Charges are Bader's, from critic2, and count the hole's own. They're only a rough guide to a shift, since a hole makes its atom's basin swell, and the border between two atoms of one element moves easily. So a species' gain of Bader electrons overstates what the hole draws from the slab, most of all where its atom is bonded to the surface. A bond here is a distance within about 0.4 Å of the sum of two covalent radii.", "scale": "The calculation gives only differences, so each functional is made to match one measured line of each element, which no shift depends on: S 2p3/2 at 170.2 eV in H2S gas (as given by Jolly, 1980); C 1s at 290.84 eV in CH4 gas (as given by Wang and Chong, 2025); Ti 2p3/2 at 453.8 eV from the Fermi level in titanium (as given by the X-Ray Data Booklet); N 1s at 405.52 eV in NH3 gas (as given by Jana and Herbert, 2023).", "known_errors": "Our lab check was on faces of metals, clean and with atoms or small molecules. r²SCAN missed 19 measured shifts of the substrate's own top atoms by 0.07 eV on average, or 20% of their mean size (RPBE by 0.06 eV and PBEsol by 0.06 eV), and by 0.1 at most, and had the right sign in 15 of the 15 of 0.2 eV or more. It missed 34 binding energies by 0.20 eV on average, or 0.05% (RPBE by 0.26 eV and PBEsol by 0.27 eV), and by 0.7 at most. In a change of those from one species or surface to another it missed by 0.29 eV, or 23% of the changes' mean size. That met our own marks. It had no case like this one, with such a species on this sort of substrate, so these values' errors may be larger. The scale of Ti is set in a metallic crystal, and carries over to other materials less well. On such scales r²SCAN's binding energies of gases were off from measurements by -0.1 to +0.1 eV for Sn, -1.2 to -0.3 eV for Ti, -1.1 to -0.3 eV for Cr, +0.3 to +0.4 eV for Fe and +0.2 to +0.9 eV for Co (at most 0.3%), and no other element was tested. A distance between such a line and another element's has that error too, and shifts between like compounds should be surer. On the molecules by which we chose the PAW files, r²SCAN's shifts differed on average from those of all-electron PySCF, whose whole core relaxes, by 0.29 eV for S (6%; 6 molecules; 0.05 eV in the final-state part alone), 0.05 eV for C (1%; 10 molecules; 0.03 eV in the final-state part alone), 0.09 eV for Ti (3%; 3 molecules; 0.10 eV in the final-state part alone) and 0.04 eV for N (1%; 8 molecules; 0.02 eV in the final-state part alone). In tests on Al, Cu or Ru, a line moved by 0.02 eV on average and 0.07 at most with the holes twice as far apart, at the same coverage (6 holes, in PBEsol); by 0.01 eV on average and 0.02 at most with a finer k-mesh (6 holes, in PBEsol); by 0.04 eV on average and 0.14 at most with a cutoff of 600 eV and exact projectors (6 holes, in r²SCAN). At the top of a tall species the holes' distance moved one by 0.11 eV. No thicker slab of a metal was tested. No shift of a surface species from a free molecule was checked against measurements, and such a one also has the error of the face's vacuum level. The lines are for this coverage, and include the field of the species in the other cells. In three PBEsol tests outside metals, a quarter of the coverage moved a line by 0.14 to 0.37 eV, or 14 to 27% of the species' change to the vacuum level. A line also depends on its structure: bonds 0.02 Å shorter moved one molecule's Hf 4f by 0.22 eV.", "substrate": {"about": "Its own lines are of a hole in a supercell of 128 atoms of the bulk crystal, at the slab's calculated lattice. The scales' crystals have lattices of their own, so even a pure metal's line can differ a little from the one that sets its scale.", "binding_energy_eV": {"Ti 2p3/2": {"r²SCAN": 454.73, "RPBE": 454.75, "PBEsol": 454.76}, "N 1s": {"r²SCAN": 397.22, "RPBE": 397.22, "PBEsol": 397.43}}, "clean_face's_work_function_eV": {"r²SCAN": 2.71, "RPBE": 2.63, "PBEsol": 2.91}, "work_function_with_the_species_in_r²SCAN_eV": 3.22}, "lines": [{"line": "S 2p3/2", "atom": "S1", "which_is": "S in thiophene, bonded to 2 C, and to Ti of the surface", "atoms_like_it_with_itself": 1, "bond_lengths_ang": {"C": [1.85, 1.85], "surface Ti": [2.57]}, "height_over_the_clean_face's_outermost_heavy_atom_ang": 2.3, "binding_energy_eV": {"r²SCAN": 163.12, "RPBE": 163.09, "PBEsol": 163.11}, "shifts": [{"from": "free thiophene's S bonded to 2 C", "eV": {"r²SCAN": -4.02, "RPBE": -4.06, "PBEsol": -3.88}, "initial-state_part_in_r²SCAN_eV": -1.25, "final-state_part_in_r²SCAN_eV": -2.77}], "in_r²SCAN": {"bader_charge_without_and_with_the_hole_e": [-0.15, -0.18], "species'_gain_of_bader_electrons_with_the_hole": 0.66, "correction_for_the_hole's_images_already_included_eV": -0.02}}, {"line": "C 1s", "atom": "C2", "which_is": "C in thiophene, bonded to H, C and S, and to Ti of the surface", "atoms_like_it_with_itself": 2, "bond_lengths_ang": {"H": [1.09], "C": [1.47], "S": [1.85], "surface Ti": [2.27]}, "height_over_the_clean_face's_outermost_heavy_atom_ang": 2.2, "binding_energy_eV": {"r²SCAN": 284.25, "RPBE": 284.2, "PBEsol": 284.29}, "shifts": [{"from": "free thiophene's C bonded to H, C and S", "eV": {"r²SCAN": -3.76, "RPBE": -3.81, "PBEsol": -3.63}, "initial-state_part_in_r²SCAN_eV": -1.25, "final-state_part_in_r²SCAN_eV": -2.51}], "in_r²SCAN": {"bader_charge_without_and_with_the_hole_e": [-0.36, -1.1], "species'_gain_of_bader_electrons_with_the_hole": 0.64, "correction_for_the_hole's_images_already_included_eV": -0.03}}, {"line": "C 1s", "atom": "C3", "which_is": "C in thiophene, bonded to H and 2 C, and to Ti of the surface", "atoms_like_it_with_itself": 2, "bond_lengths_ang": {"H": [1.09], "C": [1.36, 1.48], "surface Ti": [2.75]}, "height_over_the_clean_face's_outermost_heavy_atom_ang": 2.4, "binding_energy_eV": {"r²SCAN": 284.61, "RPBE": 284.51, "PBEsol": 284.58}, "shifts": [{"from": "free thiophene's C bonded to H and 2 C", "eV": {"r²SCAN": -3.13, "RPBE": -3.21, "PBEsol": -3.03}, "initial-state_part_in_r²SCAN_eV": -0.49, "final-state_part_in_r²SCAN_eV": -2.64}], "in_r²SCAN": {"bader_charge_without_and_with_the_hole_e": [-0.09, -1.26], "species'_gain_of_bader_electrons_with_the_hole": 0.68, "correction_for_the_hole's_images_already_included_eV": -0.02}}, {"line": "Ti 2p3/2", "atom": "Ti4", "which_is": "surface Ti bonded to 5 N, and to 2 C of the species", "atoms_like_it_with_itself": 1, "bond_lengths_ang": {"N": [2.06, 2.1, 2.12, 2.13, 2.13], "species C": [2.75, 2.75]}, "height_over_the_clean_face's_outermost_heavy_atom_ang": -0.1, "binding_energy_eV": {"r²SCAN": 454.88, "RPBE": 454.87, "PBEsol": 454.87}, "shifts": [{"from": "the substrate's own line", "eV": {"r²SCAN": 0.16, "RPBE": 0.12, "PBEsol": 0.11}, "initial-state_part_in_r²SCAN_eV": 0.23, "final-state_part_in_r²SCAN_eV": -0.07}], "in_r²SCAN": {"bader_charge_without_and_with_the_hole_e": [1.84, 1.47], "correction_for_the_hole's_images_already_included_eV": 0.0}}, {"line": "Ti 2p3/2", "atom": "Ti5", "which_is": "surface Ti bonded to 5 N, and to S of the species", "atoms_like_it_with_itself": 1, "bond_lengths_ang": {"N": [2.08, 2.1, 2.12, 2.13, 2.14], "species S": [2.57]}, "height_over_the_clean_face's_outermost_heavy_atom_ang": -0.1, "binding_energy_eV": {"r²SCAN": 454.86, "RPBE": 454.83, "PBEsol": 454.82}, "shifts": [{"from": "the substrate's own line", "eV": {"r²SCAN": 0.13, "RPBE": 0.08, "PBEsol": 0.06}, "initial-state_part_in_r²SCAN_eV": 0.17, "final-state_part_in_r²SCAN_eV": -0.04}], "in_r²SCAN": {"bader_charge_without_and_with_the_hole_e": [1.85, 1.47], "correction_for_the_hole's_images_already_included_eV": 0.0}}, {"line": "Ti 2p3/2", "atom": "Ti6", "which_is": "surface Ti bonded to 5 N, and to C of the species", "atoms_like_it_with_itself": 2, "bond_lengths_ang": {"N": [2.12, 2.12, 2.12, 2.13, 2.18], "species C": [2.27]}, "height_over_the_clean_face's_outermost_heavy_atom_ang": 0.0, "binding_energy_eV": {"r²SCAN": 455.02, "RPBE": 454.96, "PBEsol": 454.93}, "shifts": [{"from": "the substrate's own line", "eV": {"r²SCAN": 0.29, "RPBE": 0.2, "PBEsol": 0.17}, "initial-state_part_in_r²SCAN_eV": 0.3, "final-state_part_in_r²SCAN_eV": -0.01}], "in_r²SCAN": {"bader_charge_without_and_with_the_hole_e": [1.9, 1.52], "correction_for_the_hole's_images_already_included_eV": 0.0}}], "agreement_of_the_functionals": {"shifts_whose_sign_they_agree_on": 5, "shifts_whose_sign_they_disagree_on": 0, "other_shifts_within_0.1_eV_of_zero_in_one_or_more": 1, "their_mean_span": "0.13 eV, or 7% of the shifts' mean size"}, "clean_face's_top_atoms'_binding_energies_in_r²SCAN_eV": ["Ti bonded to 5 N, 0.2 Å deep: 454.80", "Ti bonded to 6 N, 2.2 Å deep: 454.55"], "structure": {"about": "In Å, with z along the outward normal. The atoms with lines are numbered, and the rest of the species and the slab's nearest atoms follow.", "cell_ang": [[10.77, 0.0, 0.0], [0.0, 10.77, 0.0], [0.0, 0.0, 20.0]], "atoms": ["S1 0.00 0.00 0.00", "C2 1.48 -1.09 -0.16", "C3 2.34 1.16 0.09", "Ti4 3.30 0.66 -2.44", "Ti5 -0.86 -0.17 -2.42", "Ti6 1.63 -1.82 -2.31", "C 2.60 -0.18 0.09", "C 0.95 1.58 -0.16", "H 3.59 -0.57 0.30", "H 3.10 1.90 0.30", "H 0.58 2.30 0.57", "H 1.41 -1.90 0.57", "N 3.30 0.66 -4.50", "N -0.84 -0.17 -4.50", "N -2.92 -0.59 -2.36", "N 1.24 0.25 -2.56", "N -1.27 1.91 -2.38", "N 2.05 -3.89 -2.35", "N -0.44 -2.26 -2.38", "N 5.37 1.07 -2.36", "N 2.89 2.75 -2.39", "N 3.73 -1.43 -2.39", "N 1.64 -1.82 -4.49", "Ti 0.81 2.31 -2.31", "Ti 2.86 2.71 -4.51", "Ti 3.68 -1.41 -4.51", "Ti 5.36 1.07 -4.52", "Ti -2.90 -0.58 -4.52", "Ti -1.23 1.89 -4.51", "Ti -0.41 -2.22 -4.51", "Ti 1.22 0.24 -4.53", "Ti -3.34 1.49 -2.51", "Ti -2.50 -2.66 -2.51", "Ti 4.96 3.14 -2.52", "Ti 5.79 -1.00 -2.52", "Ti -0.02 -4.31 -2.51"]}, "run_times": ["the ground state of a slab in VASP, in PBEsol and then RPBE and then r²SCAN (113 atoms): 2,806 s on 16 vCPUs (AMD EPYC).", "a core hole of a slab in VASP, in PBEsol and then RPBE and then r²SCAN, 6 runs (113 atoms): 2,105 to 4,990 s each on 16 vCPUs (AMD EPYC, Intel Xeon)."]}